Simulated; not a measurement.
{"formula": "Ce2In", "space_group": "P6_3/mmc", "property": "electric field gradients and quadrupole couplings", "method": {"name": "r²SCAN", "program": "dft", "known_error": "In our tests on 74 crystals, none a known magnet or with a U, 83 quadrupole couplings lay typically 10% from the measured ones, but small ones can be far off, and in four salts with nearly degenerate d orbitals Fe's Mössbauer splittings were mostly 1.6 to 3 times too large."}, "notes": ["Spin–orbit coupling is left out, which can move the gradients at and beside Ce and In. In our tests it moved some heavy elements' by next to nothing, and Bi's in Bi₂Se₃ by over half.", "The gradients are those of the magnetic state, whose order, uneven filling of the orbitals or slight distortion can give a site a gradient or an asymmetry that the structure's symmetry forbids.", "The remaining notes are on the crystal's structure and ground state.", "r²SCAN leaves the 4f electron of trivalent Ce at the Fermi level, which can make an insulator a metal. A partly filled 4f shell has several states in r²SCAN, and a calculation can end in one that is up to 0.1 eV per atom above the lowest.", "r²SCAN can give a metal moments that are too large, or that the real one lacks, and can choose the wrong order."], "caution": "Some of these results are doubtful; see the notes after them.", "structure": {"cell": {"a": 5.582, "c": 6.751}, "sites": [["Ce", "2a", 0, 0, 0], ["Ce", "2c", "1/3", "2/3", 0.25], ["In", "2d", "1/3", "2/3", 0.75]], "relaxed_in": "r²SCAN", "starting_structure": "a calculated one from the Materials Project"}, "values": {"sites": null}, "ground_state": {"method": "r²SCAN", "program": "dft", "energy_above_hull_meV_per_atom": 0, "magnetic_order": "ferromagnetic", "kind_of_order_is_decided_in_this_method": false}, "notes_on_the_results": {"notes": ["The gradients are for atoms at rest. Vzz is the tensor's principal value of largest size, in 10²¹ V/m², and η its asymmetry. C_Q is the size of eQVzz/h, for ¹¹⁵In, which has spin 9/2 and Q = +772 mb (Stone, IAEA, INDC(NDS)-0833, 2021). A site's number counts its element's sites in the structure's order. None is given as a value, since a gradient at In didn't settle.", "The gradient at In didn't settle, since its Vzz of about −0.52 changes by 0.56 on a coarser mesh of k-points.", "Vzz at other sites: Ce1 +2.12, Ce2 −4.08 to −3.72. Vzz at Ce is unsure, since the f shell may be partly filled, and this calculation can't be relied on for which of its orbitals are filled.", "At another element's site that isn't called unsure, a coarser mesh of k-points may change the gradient by up to a quarter, or by 0.04 × 10²¹ V/m² where it is small.", "The remaining notes are on the crystal's structure and ground state.", "The magnetic order is undecided, since an order that lay near or below parallel spins in rougher runs has no final run on this structure.", "A distortion to a lower symmetry strains the crystal by up to 0.4% and shifts atoms by up to 0.03 Å, which is averaged out in the structure that is given."]}, "run_times": {"this_property": ["r²SCAN single point with electric field gradients, with its SCF unconverged (24 atoms, 288 k-points, spin-polarised): 39 min on 16 vCPUs (AMD EPYC).", "r²SCAN single point with electric field gradients (24 atoms, 288 k-points, spin-polarised): 22 min on 16 vCPUs (AMD EPYC).", "r²SCAN single point with electric field gradients (24 atoms, 140 k-points, spin-polarised): 31 min on 32 vCPUs (AMD EPYC).", "Together these used 33 vCPU-hours."]}}